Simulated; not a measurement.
{"formula": "BaLa2Cr2O7", "space_group": "I4/mmm", "property": "infrared spectrum", "method": {"name": "r²SCAN+U (U = 1 eV on Cr), from the harmonic vibrations at Γ and the Born charges, with those charges from Berry phases, and with the electronic permittivity in HSE06", "program": "dft", "known_error": "In our tests of r²SCAN on 200 measured infrared and Raman lines of 41 crystals, half of the frequencies were within 1.6% and nine in ten within 7%, soft ones worst, but no intensity was compared with a measurement; none of those tests was on a magnet."}, "notes": ["In our tests HSE06's electronic permittivity was 5% below the measured one in MnO, and 7 to 25% below PBEsol+U's in four oxides.", "By symmetry, the optical modes are 4A1g + B1g + 5Eg, seen in Raman spectra alone; 5A2u + 6Eu, seen in infrared spectra alone; and B2u, seen in neither.", "Only a few kinds of bond are examined in naming a mode's motion, so it may also stretch others.", "The magnetic order has less symmetry than the atoms, and the modes are averaged over its domains, so any splitting that it causes is left out.", "The lines are at their harmonic, transverse frequencies. Stability away from Γ wasn't calculated. Intensities are areas, averaged over directions and for a mole of the formula as it's written. A relative one has the largest as 100, and is null where symmetry forbids the line. Brackets give the direction of the field that is absorbed. Only the main shares of the kinetic energy are given.", "The remaining notes are on the crystal's structure and ground state.", "In our tests on oxides, the gap in r²SCAN with a U missed measured ones by 0.5 eV on average, and was about as often too wide as too narrow.", "r²SCAN+U can choose the wrong magnetic order, or give one to a crystal that really has none."], "caution": "Some of these results are doubtful; see the notes after them.", "values": {"infrared_active_lines": 11, "strongest_line_cm-1": 346, "its_intensity_km_per_mol": 3443, "total_intensity_km_per_mol": 11797, "highest_polar_longitudinal_frequency_cm-1": 693, "lines": [{"frequency_cm-1": 85, "symmetry": "Eg", "relative_intensity": null, "raman_active": true, "kinetic_energy": "La 88%"}, {"frequency_cm-1": 92, "symmetry": "Eu (⊥ c)", "relative_intensity": 0, "raman_active": false, "kinetic_energy": "Ba 63%, La 36%"}, {"frequency_cm-1": 153, "symmetry": "Eu (⊥ c)", "relative_intensity": 53, "raman_active": false, "kinetic_energy": "O 52%, Cr 19%, La 15%"}, {"frequency_cm-1": 154, "symmetry": "A2u (∥ c)", "relative_intensity": 5, "raman_active": false, "kinetic_energy": "Ba 77%"}, {"frequency_cm-1": 166, "symmetry": "Eg", "relative_intensity": null, "raman_active": true, "kinetic_energy": "O 58%, Cr 36%"}, {"frequency_cm-1": 180, "symmetry": "A1g", "relative_intensity": null, "raman_active": true, "kinetic_energy": "La 79%"}, {"frequency_cm-1": 207, "symmetry": "A2u (∥ c)", "relative_intensity": 4, "raman_active": false, "kinetic_energy": "Cr 47%, La 38%, O 15%"}, {"frequency_cm-1": 244, "symmetry": "Eu (⊥ c)", "relative_intensity": 0, "raman_active": false, "kinetic_energy": "O 76%, Cr 19%"}, {"frequency_cm-1": 252, "symmetry": "A1g", "relative_intensity": null, "raman_active": true, "kinetic_energy": "Cr 71%, La 17%"}, {"frequency_cm-1": 290, "symmetry": "Eg", "relative_intensity": null, "raman_active": true, "kinetic_energy": "O 74%, Cr 21%"}, {"frequency_cm-1": 306, "symmetry": "Eu (⊥ c)", "relative_intensity": 1, "raman_active": false, "kinetic_energy": "O 93%"}, {"frequency_cm-1": 328, "symmetry": "B2u", "relative_intensity": null, "raman_active": false, "kinetic_energy": "O 100%"}, {"frequency_cm-1": 337, "symmetry": "B1g", "relative_intensity": null, "raman_active": true, "kinetic_energy": "O 100%"}, {"frequency_cm-1": 346, "symmetry": "A2u (∥ c)", "relative_intensity": 100, "raman_active": false, "kinetic_energy": "O 66%, Cr 29%", "motion": "stretches Cr–O"}, {"frequency_cm-1": 385, "symmetry": "Eu (⊥ c)", "relative_intensity": 85, "raman_active": false, "kinetic_energy": "O 72%, Cr 28%"}, {"frequency_cm-1": 386, "symmetry": "Eg", "relative_intensity": null, "raman_active": true, "kinetic_energy": "O 74%, Cr 25%"}, {"frequency_cm-1": 453, "symmetry": "A1g", "relative_intensity": null, "raman_active": true, "kinetic_energy": "O 99%", "motion": "stretches Cr–O"}, {"frequency_cm-1": 490, "symmetry": "A2u (∥ c)", "relative_intensity": 12, "raman_active": false, "kinetic_energy": "O 99%", "motion": "stretches Cr–O"}, {"frequency_cm-1": 510, "symmetry": "A1g", "relative_intensity": null, "raman_active": true, "kinetic_energy": "O 76%, Cr 20%"}, {"frequency_cm-1": 555, "symmetry": "Eu (⊥ c)", "relative_intensity": 80, "raman_active": false, "kinetic_energy": "O 88%", "motion": "stretches Cr–O"}, {"frequency_cm-1": 555, "symmetry": "Eg", "relative_intensity": null, "raman_active": true, "kinetic_energy": "O 88%", "motion": "stretches Cr–O"}, {"frequency_cm-1": 631, "symmetry": "A2u (∥ c)", "relative_intensity": 2, "raman_active": false, "kinetic_energy": "O 94%", "motion": "stretches Cr–O"}]}, "structure": {"cell": {"a": 3.937, "c": 20.3}, "sites": [["Ba", "2a", 0, 0, 0], ["La", "4e", 0, 0, 0.1809], ["Cr", "4e", 0, 0, 0.402], ["O", "2b", 0, 0, 0.5], ["O", "4e", 0, 0, 0.298], ["O", "8g", 0, 0.5, 0.1053]], "relaxed_in": "r²SCAN+U (U = 1 eV on Cr)", "starting_structure": "a guess, made by putting other elements into another crystal's structure, and relaxing or resizing it with learned potentials"}, "ground_state": {"method": "r²SCAN+U", "program": "dft", "energy_above_hull_meV_per_atom": 0, "magnetic_order": "antiferromagnetic"}, "notes_on_the_results": {"notes": ["The second strongest line, at 385 cm⁻¹, is 85% as strong as the strongest, so a small error could make them change places.", "The Born charges, as means over directions and each element's atoms, are 2.92 for Ba, 4.11 for La, 3.56 for Cr and −2.61 for O. A line's dipole needn't follow from the mean Born charges, since their principal values run from −4.06 to −1.88 for O."]}, "run_times": {"this_property": ["r²SCAN+U finite-difference Γ-point phonons with their ground state (24 atoms, 48 k-points, spin-polarised): 6.0 min on 16 vCPUs (AMD EPYC).", "r²SCAN+U single point with Berry-phase polarisation, 17 runs (24 atoms, 6×6×6 k-mesh, spin-polarised): 34 s to 1.8 min each on 16 vCPUs (AMD EPYC), summing to 20 min.", "HSE06 single point (24 atoms, 20 k-points, spin-polarised): 50 s on 16 vCPUs (AMD EPYC).", "HSE06 DFPT permittivity and Born charges with their ground state (24 atoms, 20 k-points, further k-points of its own for the field's response, spin-polarised): 4.1 min on 32 vCPUs (AMD EPYC).", "Together these used 9.4 vCPU-hours."]}}